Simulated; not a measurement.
{"formula": "TbRhSi3", "space_group": "I4mm", "property": "Bader charges", "method": {"name": "r²SCAN, with Bader's analysis of the density", "program": "our DFT code", "known_error": "In our tests on ten compounds of lanthanides with 4f in the core, our DFT code's charge on the lanthanide was 0.03 to 0.08 e higher than VASP's, and no other element's differed by more."}, "notes": ["Sites are numbered by element in the order of the structure's list, and are given only where an element's atoms differ by 0.05 e or more.", "A Bader charge is not an oxidation state: in a salt it's usually smaller, and in an alloy it also counts how the atoms share the space.", "Our own script averages the atoms' charges, and gives any maximum of the density on a bond between two like atoms of a non-metal or metalloid to those atoms.", "Electrons between the atoms, as in an electride, count as an atom's unless the density has a maximum there.", "The remaining notes are on the crystal's structure and ground state.", "Tb is calculated as trivalent, with its 4f electrons held in the core, so their moment and levels are left out. Its PAW file is pslibrary's, regenerated with an added f projector that was set by agreement with VASP."], "values": {"mean_charges_e": {"Tb": 1.64, "Rh": -1.74, "Si": 0.03}, "charges_of_unlike_sites_e": {"Si1": -0.39, "Si2": 0.24}, "mean_basin_volumes_Å3": {"Tb": 16.5, "Rh": 21.5, "Si": 15.5}}, "structure": {"cell": {"a": 4.156, "c": 9.76}, "sites": [["Tb", "2a", 0, 0, 0], ["Rh", "2a", 0, 0, 0.3452], ["Si", "2a", 0, 0, 0.5829], ["Si", "4b", 0, 0.5, 0.2337]], "relaxed_in": "r²SCAN", "starting_structure": "a calculated one from the Materials Project"}, "ground_state": {"method": "r²SCAN", "program": "our DFT code", "energy_above_hull_meV_per_atom": 6, "magnetic_order_without_4f_moments": "none"}, "run_times": {"this_property": ["Our DFT code, r²SCAN single point with Bader charges (5 atoms, 1,125 k-points): 22 s on 4 vCPUs (AMD EPYC)."]}}